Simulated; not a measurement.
{"material": "amorphous SiO₂/largely crystalline HfO₂ with an oxide layer of 50% Ga and 50% Sn", "family": "dipole layers between amorphous silica and largely crystalline hafnia", "design": {"dopant": "Sn", "codopant": "Ga", "share": 50}, "added_cations_1e14_per_cm2": {"Ga": 3.63, "Sn": 3.63}, "method": "Learned potentials made this structure. NEP89 quenched the two films, and PET-MAD relaxed them, and then, with every mass set to 25 u, melted the middle of the stack at 5000 K, held it at 3200 K for 4.5 ps, cooled it to 1400 K in 9 ps and then to 100 K, and relaxed it. r²SCAN at 500 eV (PAW, Γ point, dipole correction) then relaxed it for up to 12 steps, towards 0.12 eV/Å. Atoms tagged 0 stayed where the potentials put them, and those tagged 2 moved as one body. The undoped stacks' and crystalline oxides' values were calculated beforehand in the DFT code, with the same PAW files. A threshold shift is the vacuum step of a blank, which is the same stack with a layer of HfO₂, less this stack's.", "check_against_measurements": "This method missed its check: for six elements, differences between mean shifts were 0.32 V off, where 0.25 was allowed and predicting no change gives 0.44. That supports a large change's direction, and not its size. The other quantities are unchecked. No measured shift was compared for Ga. No measured shift was compared for Sn.", "limits": "There is no silicon channel, gate metal or fixed charge, and the layer was put at the interface by hand. The potentials have no explicit long-range electrostatics. PET-MAD's energies favour large dipoles more than r²SCAN's do, so it probably exaggerates differences between layers. The slab's free faces can set its gap. The melt's height is fixed by an assumed volume for each oxide, which the added thickness mostly repeats.", "note": "This is one small glass. Its step scatters from glass to glass by 0.6 to 1.2 V, depending on the layer, so only the mean of many is a prediction. A state's shares are as the DFT code divides it among the atoms, and another division would give other shares.", "zero_of_the_shifts": "The blank only adds HfO₂ to HfO₂, which should shift nothing, yet its vacuum step lies 0.26 ± 0.05 V from that of the stack with no layer, for an unknown cause. So the zero of these shifts is unsure by about that much, and those from the blank were mostly more negative than the measured ones.", "threshold_shift_of_all_cells_V": {"mean": 0.035, "standard_error": 0.071, "cells": 122, "mean_from_the_stack_with_no_layer": 0.296}, "r2SCAN": {"vacuum_step_hafnia_less_silica_eV": -2.643, "slab_gap_eV": 0.775, "highest_filled_state_shares": {"O": 0.93, "Si": 0.07, "Hf": 0.0, "Ga": 0.0, "Sn": 0.0}, "lowest_empty_state_shares": {"O": 0.56, "Si": 0.01, "Hf": 0.09, "Ga": 0.05, "Sn": 0.3}, "threshold_shift_V": 1.876, "largest_force_left_eV_per_angstrom": 0.358, "dopants": {"Ga": {"effective_coordination_number": 4.14, "oxygen_bond_angstrom": 1.867, "share_of_its_oxygens_on_Si": 0.53, "share_of_its_oxygens_on_Hf": 0.27}, "Sn": {"effective_coordination_number": 4.65, "oxygen_bond_angstrom": 2.025, "share_of_its_oxygens_on_Si": 0.28, "share_of_its_oxygens_on_Hf": 0.61}}, "Si_O_Si_bridges": 44, "oxygens_on_one_Si": 9, "O_O_bonds": 0}, "structure_from_the_learned_potentials": {"cell_angstrom": [10.5, 10.5, 29.0], "elements": "O Si Si O O Si Si O O Si O O O O O O Si Si O O O O O Si O O O O O Si O O Si Si Si O O O O O Si O Si O O Si O Si O O O O O O Si Si Si O Si O Si O O O O O Si Si Si O O O O O Hf O O O O O Hf O Hf O Hf O O O O Hf O O O O O Hf O Hf Hf O Hf O O Hf Hf O O O O Hf O O Hf O O Hf Hf O Hf Hf O Hf Hf O O O Hf O O O O Hf O Hf O O Hf Hf O O O O O O O O O Ga O O Sn O Ga O O Sn Sn O O O Sn O Ga O Ga O", "tags": "1000100101101101111100110000111110100111001011001001100111001011001001112222122121212212112222211222212112121122122112121111112121122112221111111111111111111111111111", "positions_angstrom": [[9.349, 0.925, 11.885], [0.858, 0.258, 6.59], [0.683, 7.931, 6.242], [0.767, 7.976, 7.872], [7.805, 2.922, 13.025], [5.648, 7.048, 6.497], [1.409, 3.101, 6.655], [2.669, 6.381, 10.764], [6.904, 7.275, 5.444], [3.202, 1.07, 10.302], [0.664, 9.69, 12.185], [8.52, 2.298, 8.118], [5.802, 4.163, 11.713], [4.059, 2.306, 10.948], [2.857, 6.079, 7.962], [0.932, 10.094, 18.131], [2.811, 6.597, 12.349], [4.359, 3.836, 11.088], [9.913, 6.761, 11.184], [1.989, 8.807, 10.085], [10.346, 3.455, 6.397], [1.143, 9.414, 5.708], [6.487, 5.016, 14.031], [9.772, 9.897, 11.392], [4.306, 6.373, 5.841], [8.108, 4.556, 6.896], [7.948, 8.412, 7.529], [8.141, 2.042, 5.644], [8.552, 8.994, 11.92], [8.128, 2.887, 9.537], [8.195, 5.188, 11.87], [1.51, 5.802, 12.984], [5.829, 8.129, 10.526], [8.178, 8.204, 5.908], [7.893, 1.566, 12.131], [1.36, 10.481, 8.113], [1.685, 6.778, 5.714], [1.566, 1.476, 10.3], [6.373, 9.33, 9.554], [2.623, 8.179, 12.624], [8.206, 0.493, 6.198], [6.148, 6.028, 7.645], [7.075, 4.342, 12.688], [6.993, 0.261, 7.293], [3.367, 4.393, 12.366], [2.127, 9.349, 11.614], [1.627, 2.932, 8.242], [8.802, 3.104, 6.721], [10.035, 9.603, 9.805], [5.395, 8.51, 7.226], [6.852, 3.969, 9.147], [9.745, 3.152, 9.974], [4.7, 7.318, 9.651], [9.749, 0.4, 6.712], [2.838, 5.842, 6.368], [0.886, 2.86, 9.802], [8.455, 6.344, 10.656], [7.061, 7.106, 10.709], [6.639, 9.308, 7.961], [1.596, 1.596, 6.022], [1.552, 4.11, 12.664], [2.412, 4.269, 6.082], [5.368, 8.568, 11.992], [7.392, 1.954, 10.634], [9.667, 7.594, 5.719], [8.064, 9.692, 5.203], [3.594, 6.162, 9.435], [0.899, 9.18, 8.963], [7.376, 5.182, 8.213], [8.554, 5.866, 9.108], [10.346, 4.108, 13.202], [4.16, 4.662, 9.729], [4.613, 6.564, 21.985], [4.283, 8.314, 23.796], [3.134, 10.064, 23.37], [7.092, 4.814, 23.75], [6.146, 6.578, 17.842], [9.536, 8.317, 23.793], [7.134, 10.068, 21.791], [8.863, 2.699, 18.692], [0.47, 1.314, 22.264], [3.237, 4.727, 19.371], [5.727, 4.813, 22.272], [0.649, 8.412, 20.125], [3.137, 3.064, 23.368], [1.839, 4.82, 23.746], [3.532, 9.987, 17.778], [7.14, 6.558, 21.789], [3.135, 6.668, 17.84], [7.352, 9.802, 19.69], [4.61, 3.064, 21.977], [4.609, 10.067, 21.986], [9.861, 6.568, 21.98], [1.838, 1.314, 23.736], [9.535, 4.82, 23.797], [2.259, 10.057, 19.651], [9.43, 6.85, 14.277], [8.39, 6.564, 23.373], [5.725, 1.316, 22.275], [9.533, 1.31, 23.792], [8.388, 3.065, 23.378], [6.31, 9.716, 17.918], [1.885, 3.068, 21.784], [2.168, 3.022, 19.751], [5.29, 0.882, 14.286], [7.14, 3.065, 21.792], [5.597, 3.165, 18.206], [9.861, 3.068, 21.988], [0.814, 1.34, 20.106], [10.292, 1.35, 18.077], [9.855, 10.064, 21.975], [7.094, 8.314, 23.742], [10.09, 4.63, 18.364], [1.885, 10.061, 21.783], [1.889, 6.564, 21.784], [7.099, 3.243, 19.55], [7.076, 6.608, 19.71], [4.279, 1.319, 23.796], [5.034, 0.93, 18.054], [3.137, 6.563, 23.371], [4.696, 2.629, 13.876], [4.624, 5.119, 17.916], [2.024, 6.624, 19.632], [8.641, 8.011, 16.837], [0.755, 4.715, 20.161], [4.661, 7.837, 15.811], [0.476, 4.818, 22.269], [3.425, 1.415, 19.401], [1.842, 8.316, 23.74], [8.978, 10.365, 18.655], [8.305, 5.048, 19.244], [8.388, 10.064, 23.372], [7.091, 1.318, 23.751], [10.088, 8.499, 18.331], [3.107, 8.298, 19.853], [4.281, 4.81, 23.791], [0.474, 8.318, 22.265], [5.723, 8.316, 22.272], [4.18, 4.69, 16.102], [6.352, 1.202, 19.818], [5.912, 4.904, 20.122], [9.307, 9.785, 14.742], [10.298, 1.732, 16.127], [6.019, 8.313, 20.212], [4.042, 9.919, 14.27], [1.379, 3.842, 11.054], [3.193, 0.038, 11.596], [9.939, 8.208, 15.302], [5.492, 1.161, 16.201], [1.026, 3.082, 18.129], [0.191, 3.337, 15.093], [1.943, 3.31, 14.088], [10.004, 6.004, 12.853], [0.341, 6.547, 18.414], [4.095, 6.48, 13.439], [4.538, 4.551, 14.191], [2.982, 8.357, 16.749], [1.01, 8.212, 16.368], [6.985, 0.538, 13.068], [6.609, 8.678, 14.566], [6.597, 8.186, 16.552], [8.486, 8.042, 19.564], [8.005, 9.408, 13.577], [3.867, 0.58, 8.974], [4.815, 8.316, 13.75], [10.056, 4.637, 16.392]]}, "structure_after_r2SCAN": {"cell_angstrom": [10.5, 10.5, 29.0], "elements": "O Si Si O O Si Si O O Si O O O O O O Si Si O O O O O Si O O O O O Si O O Si Si Si O O O O O Si O Si O O Si O Si O O O O O O Si Si Si O Si O Si O O O O O Si Si Si O O O O O Hf O O O O O Hf O Hf O Hf O O O O Hf O O O O O Hf O Hf Hf O Hf O O Hf Hf O O O O Hf O O Hf O O Hf Hf O Hf Hf O Hf Hf O O O Hf O O O O Hf O Hf O O Hf Hf O O O O O O O O O Ga O O Sn O Ga O O Sn Sn O O O Sn O Ga O Ga O", "tags": "1000100101101101111100110000111110100111001011001001100111001011001001112222122121212212112222211222212112121122122112121111112121122112221111111111111111111111111111", "positions_angstrom": [[9.303, 0.906, 11.885], [0.858, 0.258, 6.59], [0.683, 7.931, 6.242], [0.767, 7.976, 7.872], [7.804, 2.855, 13.012], [5.648, 7.048, 6.497], [1.409, 3.101, 6.655], [2.634, 6.33, 10.662], [6.904, 7.275, 5.444], [3.278, 0.902, 10.265], [0.639, 9.781, 12.194], [8.52, 2.298, 8.118], [5.834, 4.035, 11.615], [4.188, 2.209, 10.621], [2.857, 6.079, 7.962], [1.221, 9.915, 17.713], [2.736, 6.578, 12.23], [4.442, 3.728, 10.873], [9.884, 6.699, 11.14], [1.954, 8.848, 10.142], [10.346, 3.455, 6.397], [1.143, 9.414, 5.708], [6.323, 4.833, 13.972], [9.772, 9.914, 11.341], [4.306, 6.373, 5.841], [8.108, 4.556, 6.896], [7.948, 8.412, 7.529], [8.141, 2.042, 5.644], [8.572, 8.959, 11.803], [8.135, 2.872, 9.532], [8.182, 5.112, 11.867], [1.536, 5.648, 12.85], [5.806, 8.155, 10.537], [8.178, 8.204, 5.908], [7.839, 1.53, 12.082], [1.36, 10.481, 8.113], [1.685, 6.778, 5.714], [1.648, 1.41, 10.293], [6.477, 9.273, 9.572], [2.444, 8.097, 12.596], [8.206, 0.493, 6.198], [6.148, 6.028, 7.645], [7.044, 4.248, 12.653], [6.993, 0.261, 7.293], [3.402, 4.169, 12.13], [2.093, 9.37, 11.668], [1.627, 2.932, 8.242], [8.802, 3.104, 6.721], [10.035, 9.638, 9.767], [5.395, 8.51, 7.226], [6.852, 3.969, 9.147], [9.762, 3.044, 9.979], [4.702, 7.324, 9.674], [9.749, 0.4, 6.712], [2.838, 5.842, 6.368], [0.909, 2.762, 9.746], [8.38, 6.358, 10.699], [6.956, 7.061, 10.916], [6.639, 9.308, 7.961], [1.596, 1.596, 6.022], [1.655, 3.99, 12.445], [2.412, 4.269, 6.082], [5.266, 8.673, 11.995], [7.367, 1.926, 10.59], [9.667, 7.594, 5.719], [8.064, 9.692, 5.203], [3.625, 6.157, 9.391], [0.899, 9.18, 8.963], [7.376, 5.182, 8.213], [8.459, 5.946, 9.136], [10.455, 3.855, 12.954], [4.252, 4.675, 9.608], [4.93, 6.382, 21.541], [4.6, 8.132, 23.352], [3.451, 9.882, 22.926], [7.408, 4.632, 23.305], [6.468, 6.333, 17.468], [9.853, 8.135, 23.349], [7.451, 9.886, 21.346], [9.139, 2.505, 18.303], [0.787, 1.133, 21.819], [3.526, 4.587, 18.922], [6.044, 4.632, 21.827], [0.962, 8.232, 19.679], [3.454, 2.882, 22.923], [2.156, 4.638, 23.302], [3.818, 9.739, 17.399], [7.457, 6.376, 21.344], [3.343, 6.6, 17.388], [7.605, 9.636, 19.247], [4.927, 2.882, 21.533], [4.926, 9.885, 21.541], [10.178, 6.386, 21.536], [2.155, 1.133, 23.292], [9.852, 4.638, 23.352], [2.58, 9.849, 19.203], [9.469, 6.643, 14.102], [8.707, 6.383, 22.929], [6.042, 1.135, 21.83], [9.85, 1.128, 23.347], [8.706, 2.884, 22.934], [6.592, 9.588, 17.446], [2.202, 2.886, 21.339], [2.466, 2.854, 19.288], [4.943, 0.429, 13.689], [7.457, 2.883, 21.348], [5.887, 2.976, 17.685], [10.178, 2.887, 21.544], [1.118, 1.181, 19.675], [10.56, 1.148, 17.72], [10.172, 9.883, 21.531], [7.411, 8.132, 23.298], [10.346, 4.445, 17.985], [2.202, 9.88, 21.339], [2.206, 6.382, 21.339], [7.328, 3.05, 19.071], [7.397, 6.412, 19.296], [4.596, 1.137, 23.352], [5.258, 0.755, 17.511], [3.454, 6.382, 22.927], [4.662, 2.267, 13.497], [4.801, 5.044, 17.431], [2.309, 6.474, 19.184], [8.861, 7.801, 16.52], [1.065, 4.523, 19.734], [4.992, 7.284, 15.582], [0.793, 4.637, 21.825], [3.703, 1.254, 18.906], [2.159, 8.135, 23.296], [9.259, 10.175, 18.262], [8.585, 4.842, 18.855], [8.705, 9.882, 22.928], [7.408, 1.137, 23.307], [10.368, 8.312, 17.907], [3.415, 8.108, 19.518], [4.598, 4.628, 23.346], [0.791, 8.136, 21.821], [6.04, 8.134, 21.827], [4.057, 4.306, 15.834], [6.611, 1.029, 19.394], [6.197, 4.706, 19.705], [9.374, 9.671, 14.587], [10.512, 1.458, 15.754], [6.31, 8.128, 19.762], [3.863, 9.267, 14.418], [1.432, 3.844, 10.845], [3.195, 0.083, 11.832], [10.112, 8.066, 14.939], [5.341, 0.779, 15.584], [1.294, 2.906, 17.687], [0.317, 3.1, 14.812], [2.106, 3.228, 13.889], [10.028, 5.751, 12.7], [0.593, 6.353, 18.008], [4.06, 6.282, 13.196], [4.402, 4.172, 13.942], [3.23, 8.272, 16.145], [1.205, 8.06, 15.946], [6.894, 0.443, 12.899], [6.709, 8.509, 14.311], [6.86, 7.942, 16.234], [8.774, 7.875, 19.178], [8.039, 9.43, 13.441], [3.922, 0.028, 9.189], [5.01, 7.86, 13.687], [10.162, 4.438, 16.029]]}, "run_times": ["melt and quench of 2 cells with the learned potential PET-MAD, 64 runs (166 atoms): 2,485 to 5,979 s each on 4 vCPUs (AMD EPYC, Intel Xeon).", "r²SCAN relaxation, 128 runs (166 atoms): 150 to 1,558 s each on 16 vCPUs (AMD EPYC, Intel Xeon).", "HSE06 single point, 4 runs (166 atoms): 434 to 637 s each on 16 vCPUs (AMD EPYC)."]}